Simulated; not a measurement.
{"formula": "Tl2CdI2Cl2", "space_group": "I4/mmm", "property": "electric field gradients and quadrupole couplings", "method": {"name": "r²SCAN+rVV10", "program": "dft", "known_error": "In our tests on 74 crystals, 83 quadrupole couplings of various elements lay typically 10% from the measured ones, and within 25% four times in five, though small ones can be far off."}, "notes": ["The gradients are for atoms at rest. Vzz is the tensor's principal value of largest size. A coupling is the size of eQVzz/h, for the isotope's tabulated quadrupole moment Q (Stone, IAEA, INDC(NDS)-0833, 2021).", "Spin–orbit coupling is left out, which can move the gradients at and beside Tl and I. In our tests it moved some heavy elements' by next to nothing, and Bi's in Bi₂Se₃ by over half.", "We haven't compared a gradient at Tl with measurement, so the known error doesn't cover it.", "The remaining notes are on the crystal's structure and ground state.", "Without spin–orbit coupling, the gap in r²SCAN+rVV10 of a halide of Tl or Pb is typically about 10% too narrow.", "With spin–orbit coupling a gap in r²SCAN+rVV10 is usually too narrow, so it needn't be nearer the real one than the gap without."], "structure": {"cell": {"a": 5.161, "c": 17.365}, "sites": [["Tl", "4e", 0, 0, 0.3692], ["Cd", "2a", 0, 0, 0], ["I", "4e", 0, 0, 0.17], ["Cl", "4c", 0, 0.5, 0]], "relaxed_in": "r²SCAN+rVV10", "starting_structure": "a calculated one from the Alexandria database"}, "values": {"sites": {"Tl": {"Vzz_1e21_V_per_m2": -0.83, "asymmetry": 0.0}, "Cd": {"Vzz_1e21_V_per_m2": 0.2, "asymmetry": 0.0}, "I": {"Vzz_1e21_V_per_m2": 19.6, "asymmetry": 0.0, "isotope": "127I", "quadrupole_coupling_size_MHz": 326, "highest_NQR_line_MHz": 97.9}, "Cl": {"Vzz_1e21_V_per_m2": 10.5, "asymmetry": 0.18, "Vzz_axis": "at right angles to c (towards a neighbouring Cd)", "isotope": "35Cl", "quadrupole_coupling_size_MHz": 20.8, "highest_NQR_line_MHz": 10.4}}}, "ground_state": {"method": "r²SCAN+rVV10", "program": "dft", "energy_above_hull_meV_per_atom": 15, "magnetic_order": "none"}, "notes_on_the_results": {"notes": ["By Löwdin's projections, Cl's p orbital along the axis of Vzz holds 1.81 electrons, and the two across it 1.89 each on average. These counts move charge from anions to cations, so they compare only between sites with like neighbours, and to about 0.03 electron. In our tests an imbalance of under 0.2 electron followed the gradient poorly."]}, "run_times": {"this_property": ["r²SCAN+rVV10 single point with electric field gradients (7 atoms, 147 k-points): 23 s on 4 vCPUs (Intel Xeon).", "r²SCAN+rVV10 single point (7 atoms, 147 k-points): 24 s on 4 vCPUs (Intel Xeon).", "Together these used 3.1 vCPU-minutes."]}}